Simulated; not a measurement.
{"property": "capture of carriers at a defect's level", "host": "wurtzite GaN", "formula": "GaN", "space_group": "P6_3mc", "defect": "As on a site of N next to F on a site of N", "symbol": "As_N–F_N", "level": "(+2/+1)", "series": ["Capture at the levels of As_N–F_N in wurtzite GaN", "Capture at the (+2/+1) level of As_N in wurtzite GaN, alone and with a neighbouring defect", "Capture at the (+2/+1) level of F_N in wurtzite GaN, alone and with a neighbouring defect"], "method": "Every value is calculated by DFT, and not measured, in our plane-wave PAW DFT code. Each is under its method's name: the screened hybrid HSE06; DD-r²SCAN, which is r²SCAN with a share of 1/ε∞ = 0.184 of unscreened exact exchange; the middle-range hybrid HISS; or plain r²SCAN, whose gap is too narrow. The cell has 156 sites, on r²SCAN's lattice, with one mean-value k-point and smooth cutoffs centred on 510 eV (HSE06 and HISS) and 570 eV (DD-r²SCAN and r²SCAN). Each charge's start came from a search of many sites, shapes and spins in r²SCAN and HSE06, on an earlier build. HSE06 relaxed those starts. To find two states that a downhill path joins, one charge's structure is then given the other charge and relaxed. Each method relaxed both states at those spins, and followed each along the line through the minima, with closed shells kept unpolarised. Lower electronic states were searched for at both minima's structures, and not at the other points. The points take a looser SCF tolerance than the default, which moved a test's energy by under 0.2 meV. Where the carrier leaves its orbital on the defect, the difference of the two curves is extended as a straight line. Levels have Kumagai and Oba's correction (Phys. Rev. B 89, 195205), and count from that method's own band edges. The ions beyond the cell are added, as a second vibration that a point charge displaces, to the relaxation energies, Huang–Rhys factors, light, barriers and cross-sections. Cross-sections follow Alkauskas, Yan and Van de Walle (Phys. Rev. B 90, 075202), on each method's anharmonic curves. All take HSE06's electron–phonon coupling with the bands within 26 meV of the edge, uncorrected for the cell's charge, and a point charge's Sommerfeld factor at HSE06's harmonic mean mass. That analysis is by our own code. There is no spin–orbit coupling, dispersion term, vibrational entropy or narrowing of the gap by vibrations.", "lab_check": {"result": "This kind missed most of the marks that were set before it was compared with measurements. Only its levels passed. The figures are HSE06's, mostly for Si, Ge and GaN, and no gate oxide or silicon nitride was checked.", "levels": "Passed in HSE06 and DD-r²SCAN, and missed in the other two. 55 of 57 were found, and missed by 0.13 eV on average (10% of the gap), and by up to 0.67. DD-r²SCAN's missed by 0.13, HISS's by 0.18 and r²SCAN's by 0.28. Differences within a host missed by 0.14 eV, which is 90% of their mean size, though those over 0.2 eV had the right sign in 93% of pairs. The only three in oxides (Ga₂O₃ and ZnO) were all about 0.4 eV too shallow (34 to 71% of their depth). HSE06's gaps of GaN and AlN are 8% too narrow, and the other hybrids' 5 to 16% too wide. Oxides' gaps may be further off.", "relaxation_energies": "Missed. 20 were too large by 0.17 eV on average (53% of the measured mean), as an offset and not a factor, and the other hybrids' were larger still. In GaN about 0.07 eV of that comes from how the measured ones are defined. Changes within a host were good to 28%, and those over 0.1 eV had the right sign in 96% of pairs. Ten phonon energies were 37% too low, largely as they leave out the ions beyond the cell.", "light": "Missed. All 16 energies were too low, by 0.45 eV on average (17%; DD-r²SCAN's missed by 12% and HISS's by 11%) and by up to 1.3 in ZnO, though changes over 0.2 eV within a host all had the right sign. Ten widths in GaN were within 11% on average, but their order was unreliable.", "cross_sections": "Missed badly. 30 of 44 got a value. The 16 that release under three times their relaxation energy were off by a median factor of 10, and by up to 10⁵. The other 14 were off by a median factor of about 6,000, and by up to 10¹⁰ or more, nearly all too low, as were all 7 at attractive centres.", "barriers": "Missed. The cross-sections' own had a value for only 11, which missed by 0.02 eV on average, or as much as their size. Of the 16 classical barriers on the curves, 8 were under 0.1 eV, and the rest were 0.12 to 2.3 eV. So a high barrier or a small cross-section here doesn't show that the real capture is slow."}, "known_error": "A random sample, of 69 levels of 25 defects, was repeated in HSE06 in a cell about twice as large, at one k-point. In gaps over 2 eV the levels moved by 0.3% of the gap on average, the relaxation energies by 1.5% of their mean and the barriers by 5% of theirs. In narrower gaps those were 1.3%, 7% and 27%, the last mostly in a few cases. Cross-sections typically moved under twofold, but at worst by over 10⁵ (in Ge). By the later, fuller set of those repeats, about one in nine distances between the minima, and one in seven Huang–Rhys factors, moved by 10% or more. Searching 26 crossings in all coordinates changed their barriers by about 20% of their mean, and lowered 5 by over 0.1 eV. In a small cell, VASP's HSE06 repeated 172 sums of the two relaxation energies to 0.3% of their mean in the wider gaps, and to 0.5% in the narrower. In one more it ended in another electronic state, and was 55% higher. A barrier that rests on an extended curve is rough. Searching 61 defects again, with three times the random moves, found a lower state at 7 of their 183 stable charges (4%).", "definitions": "Q is the mass-weighted distance along the straight line from the higher charge's minimum (x = 0) to the lower's (x = 1). A charge's relaxation energy is its energy at the other's structure above its own minimum. Its phonon energy is from the cell's curvature along Q about that minimum, and its Huang–Rhys factor counts the phonons in its relaxation. A barrier on the curves is the least classical energy at which the two states meet, with the carrier at its band's edge. Tunnelling or a crossing off the line can make a real activation energy far lower, and a repulsive centre's field adds to it. Marcus's is (released − λ)²/4λ, for the mean relaxation energy λ, where the two are within twofold. A capture is inverted if it releases more than the final charge's relaxation energy. Light's energies are vertical ones, between the level and that band's edge. They're given where they lie in the gap and both charges keep the carrier on the defect, and don't show that it glows. A width is at half height, for a Gaussian. It takes one vibration along the line for all those in the cell, and so is narrower than they would give wherever soft and stiff ones both take part. A cross-section is for direct capture by many phonons alone, into one final structure, and is the coefficient over √(3kT/m), with the density-of-states mass. It leaves out capture through excited or hydrogen-like states, other vibrations, Auger capture and light, so a real one can be far larger. The carrier is taken to be in its band, though many oxides trap holes by themselves. A host's atom between the sites, with an empty site beside it, has sometimes just swung aside by about 1 Å, with its bonds whole. A small v is a vacancy.", "notes_with_values_in_HSE06_unless_they_name_another_method": ["Some of these results are doubtful; see the notes after them."], "band_gap_eV": {"HSE06": 3.21, "DD-r²SCAN": 3.69, "HISS": 4.06, "r²SCAN": 2.36}, "level_above_valence_band_eV": {"HSE06": 2.44, "DD-r²SCAN": 2.63, "HISS": 2.91, "r²SCAN": 1.82}, "distance_between_the_minima_u½Å": {"HSE06": 4.42, "DD-r²SCAN": 4.45, "HISS": 4.43, "r²SCAN": 4.47}, "longest_move_of_an_atom_Å": {"HSE06": 0.59, "DD-r²SCAN": 0.62, "HISS": 0.64, "r²SCAN": 0.58}, "part_of_each_relaxation_energy_from_ions_beyond_the_cell_eV": 0.14, "states": [{"charge": 2, "net_spin_μB": 0, "structure_in_HSE06": "One As lies on a 4-fold site of N, with 4 Ga at 2.22 to 2.30 Å. One F lies on a 4-fold site of N, with 4 Ga at 2.07 to 2.35 Å. Those two atoms are 3.27 Å apart.", "relaxation_energy_eV": {"HSE06": 1.4, "DD-r²SCAN": 1.47, "HISS": 1.56, "r²SCAN": 1.33}, "phonon_energy_meV": {"HSE06": 24, "DD-r²SCAN": 24, "HISS": 25, "r²SCAN": 23}, "Huang_Rhys_factor": {"HSE06": 55.0, "DD-r²SCAN": 56.0, "HISS": 58.0, "r²SCAN": 53.0}}, {"charge": 1, "net_spin_μB": 1, "structure_in_HSE06": "One As lies on a 4-fold site of N, with 4 Ga at 2.27 to 2.31 Å. One F lies 0.60 Å from a 4-fold site of N, with 4 Ga at 1.99 to 2.55 Å. Those two atoms are 3.29 Å apart.", "relaxation_is_a_rough_one_from_an_extended_curve_in": "HSE06, DD-r²SCAN, HISS and r²SCAN", "relaxation_energy_eV": {"HSE06": 1.28, "DD-r²SCAN": 1.37, "HISS": 1.5, "r²SCAN": 1.16}, "phonon_energy_meV": {"HSE06": 26, "DD-r²SCAN": 28, "HISS": 29, "r²SCAN": 25}, "Huang_Rhys_factor": {"HSE06": 45.0, "DD-r²SCAN": 46.0, "HISS": 49.0, "r²SCAN": 42.0}}], "electron_capture": {"reaction": "As_N–F_N(+2) + e⁻ → As_N–F_N(+1)", "centre": "attractive", "energy_released_eV": {"HSE06": 0.78, "DD-r²SCAN": 1.06, "HISS": 1.15, "r²SCAN": 0.54}, "barrier_rests_on_an_extended_curve_in": "HSE06, DD-r²SCAN, HISS and r²SCAN", "barrier_on_the_curves_eV": {"HSE06": 0.06, "DD-r²SCAN": 0.02, "HISS": 0.03}, "Marcus's_barrier_eV": {"HSE06": 0.06, "DD-r²SCAN": 0.02, "HISS": 0.02, "r²SCAN": 0.1}, "absorbed_light_that_frees_the_carrier_eV": {"HSE06": 2.18, "DD-r²SCAN": 2.53, "HISS": 2.71, "r²SCAN": 1.88}, "doubts_on_the_cross_section": "A value over 2.1e-13 cm² passes what s-wave scattering allows at 300 K, so it only shows that the capture is very fast.", "direct_multiphonon_cross_section_at_300_K_cm²": {"HSE06": 5.9e-13, "DD-r²SCAN": 2.5e-12, "HISS": 2e-12, "r²SCAN": 1.2e-13}, "its_range_among_the_hybrids_in_decades": 0.6, "in_HSE06": {"coupling_eV_per_u½Å": 0.15, "coupling_taken_at": "As_N–F_N(+1)", "Sommerfeld_factor_at_300_K": 15.0, "coefficient_at_300_K_cm³_per_s": 1.5e-05, "cross_section_cm²": {"150 K": 4.6e-13, "450 K": 5.8e-13}, "its_activation_energy_near_300_K_eV": 0.0}}, "hole_capture": {"reaction": "As_N–F_N(+1) + h⁺ → As_N–F_N(+2)", "centre": "repulsive", "energy_released_eV": {"HSE06": 2.44, "DD-r²SCAN": 2.63, "HISS": 2.91, "r²SCAN": 1.82}, "barrier_on_the_curves_eV": {"r²SCAN": 0.07}, "Marcus's_barrier_eV": {"HSE06": 0.22, "DD-r²SCAN": 0.26, "HISS": 0.31, "r²SCAN": 0.07}, "emitted_light_eV": {"HSE06": 1.03, "DD-r²SCAN": 1.16, "HISS": 1.35, "r²SCAN": 0.49}, "its_width_at_0_K_eV": {"HSE06": 0.46, "DD-r²SCAN": 0.46, "HISS": 0.48}, "doubts_on_the_cross_section": "In r²SCAN the curves cross close to the minimum at which the coupling was taken, where a coupling that is linear in the move vanishes, so the cross-section may be off tenfold or more, mostly by being too small.", "direct_multiphonon_cross_section_at_300_K_cm²": {"HSE06": 8e-21, "DD-r²SCAN": 1.2e-21, "HISS": 1.3e-22, "r²SCAN": 1.1e-18}, "its_range_among_the_hybrids_in_decades": 1.8, "in_HSE06": {"coupling_eV_per_u½Å": 0.032, "coupling_taken_at": "As_N–F_N(+1)", "Sommerfeld_factor_at_300_K": 0.0056, "coefficient_at_300_K_cm³_per_s": 8e-14, "cross_section_cm²": {"150 K": 1.9e-22, "450 K": 8.4e-20}, "its_activation_energy_near_300_K_eV": 0.15}}, "agreement_between_methods": {"the_level_lies": {"in the gap's upper half": "HSE06, DD-r²SCAN, HISS and r²SCAN"}, "the_lower_barrier_on_the_curves_is": {"the electron's": "HSE06, DD-r²SCAN and HISS", "neither, within 0.05 eV or both too high": "r²SCAN"}, "the_electron's_capture_is": {"not inverted": "HSE06, DD-r²SCAN, HISS and r²SCAN"}, "the_hole's_capture_is": {"inverted": "HSE06, DD-r²SCAN, HISS and r²SCAN"}, "range_of_λ_among_the_hybrids_as_percent_of_its_mean": 13}, "atoms_in_HSE06": {"orbital_that_takes_the_carrier": "By Löwdin's projections at x = 0.4 and one k-point, which can make like atoms differ, it has 28% on Ga2 (mostly p) and 11% on Ga1 (mostly p), and 11% on the half of the atoms that is furthest from the defect.", "bonds_and_near_distances_that_change_most_Å_from_+2_to_+1": ["Ga1–Ga2 3.38 → 2.91", "Ga7–F1 2.348 → 2.011", "Ga2–F1 2.226 → 2.546", "Ga3–F1 2.245 → 1.991", "Ga1–F1 2.075 → 2.287", "Ga2–As1 2.221 → 2.284", "Ga1–N1 1.880 → 1.937"], "columns": "atom | place at x = 0, in Å from the defect's middle | move to x = 1, in Å | moments at x = 0 and 1, in μB | Bader charges likewise", "nearest_atoms": ["As1 | -1.63 -0.04 -0.06 | 0.14 0.09 0.06 | 0.00 0.03 | -1.00 -1.02", "F1 | 1.63 0.04 0.06 | 0.11 -0.45 -0.37 | 0.00 0.08 | -0.84 -0.86", "Ga1 | 3.31 1.06 0.74 | -0.18 0.01 0.01 | 0.00 0.16 | 1.72 1.53", "Ga2 | -0.06 1.23 0.87 | 0.30 0.02 0.02 | 0.00 0.29 | 1.44 1.11", "Ga3 | 1.46 -2.09 0.74 | 0.01 -0.01 -0.04 | 0.00 0.01 | 1.70 1.73", "Ga4 | -1.72 -2.14 0.78 | 0.01 0.05 -0.03 | 0.00 0.00 | 1.52 1.50", "Ga5 | -1.72 0.01 -2.33 | 0.01 0.00 0.06 | 0.00 0.00 | 1.54 1.52", "Ga6 | -3.50 1.05 0.74 | 0.05 -0.01 -0.01 | 0.00 0.01 | 1.51 1.50", "Ga7 | 1.48 0.02 -2.29 | 0.00 -0.04 0.02 | 0.00 0.01 | 1.69 1.74", "N1 | 4.69 0.01 0.01 | -0.07 0.03 0.03 | 0.00 0.00 | -1.68 -1.67", "N2 | 3.08 0.94 2.62 | 0.01 0.00 0.04 | 0.00 0.06 | -1.68 -1.67", "N3 | 3.08 2.79 0.01 | 0.01 0.04 -0.01 | 0.00 0.06 | -1.68 -1.67", "N4 | -0.07 0.97 2.72 | -0.02 0.01 0.04 | 0.00 0.06 | -1.67 -1.67", "N5 | -0.04 2.88 0.01 | -0.02 0.05 0.00 | 0.00 0.06 | -1.66 -1.67"]}, "curves_in_HSE06": {"columns": "x | Q in u½Å | the cell's energy in eV above its own minimum, of As_N–F_N(+2) | of As_N–F_N(+1). Brackets mark a point that the curve leaves out, as one charge's electrons are changing their state there or before it, and a dash one that wasn't obtained.", "points": ["-1.39 | -6.14 | 2.595 | (3.339)", "-1.02 | -4.50 | 1.398 | (2.192)", "-0.67 | -2.95 | 0.602 | (1.434)", "-0.33 | -1.44 | 0.143 | (0.989)", "0.00 | 0.00 | 0.000 | (0.785)", "0.20 | 0.88 | 0.052 | (0.666)", "0.40 | 1.77 | 0.208 | 0.460", "0.60 | 2.65 | 0.464 | 0.231", "0.80 | 3.53 | 0.816 | 0.063", "1.00 | 4.42 | 1.261 | 0.000", "1.31 | 5.77 | 2.108 | 0.160", "1.59 | 7.01 | 3.044 | 0.608", "1.89 | 8.33 | 4.159 | 1.402", "2.20 | 9.71 | (5.464) | 2.606"]}, "host_crystal": {"primitive_cell_Å": ["3.1839 0.0000 0.0000", "-1.5920 2.7574 0.0000", "0.0000 0.0000 5.1846"], "supercell_matrix": [[3, -1, 1], [-2, -3, 2], [1, -2, -2]], "nearest_image_Å": 12.6, "means_over_directions_in_r²SCAN": {"optical_permittivity": 5.43, "static_permittivity": 9.95, "mean_longitudinal_optical_phonon_meV": 91}, "masses_of_one_band_and_valley_in_HSE06": {"electron": {"density_of_states": 0.2, "harmonic_mean": 0.2}, "hole": {"density_of_states": 1.4, "harmonic_mean": 0.51}}}, "notes_on_the_results": {"notes_with_values_in_HSE06_unless_they_name_another_method": ["This As_N–F_N(+2) lies 0.04 eV above the lowest that was found at that charge. The level between the two charges' lowest states is at 2.47 eV from the valence band's edge.", "As_N–F_N(+1) is never the lowest charge (a negative U), by at least 0.25 eV: +2 and 0 are equal at 2.22 eV from the valence band's edge.", "In DD-r²SCAN and HISS an atom moves by over 0.6 Å, so one straight vibration describes the change only roughly."]}, "run_times": ["HSE06 relaxation and search for lower electronic states in our DFT code, 3 runs (156 atoms): 21 to 33 s each on one H100.", "HSE06 in our DFT code: both charges' relaxations, the points of both curves, and the searches for lower electronic states (156 atoms): 199 s on one H100.", "HSE06 relaxation of the perfect supercell, and band edges in the primitive cell, in our DFT code (156 atoms): 16 s on one H200.", "HSE06 electron–phonon couplings with the band edges in our DFT code (156 atoms): 91 s on one H100.", "DD-r²SCAN in our DFT code: both charges' relaxations, the points of both curves, and the searches for lower electronic states (156 atoms): 331 s on one H100.", "DD-r²SCAN relaxation of the perfect supercell, and band edges in the primitive cell, in our DFT code (156 atoms): 23 s on one H200.", "HISS in our DFT code: both charges' relaxations, the points of both curves, and the searches for lower electronic states (156 atoms): 254 s on one H100.", "HISS relaxation of the perfect supercell, and band edges in the primitive cell, in our DFT code (156 atoms): 27 s on one H200.", "r²SCAN in our DFT code: both charges' relaxations, the points of both curves, and the searches for lower electronic states (156 atoms): 1,062 s on 32 vCPUs (AMD EPYC 9755).", "r²SCAN relaxation of the perfect supercell, and band edges in the primitive cell, in our DFT code (156 atoms): 24 s on 32 vCPUs (AMD EPYC)."]}